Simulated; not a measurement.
{"formula": "Rb3PaGe2O8", "space_group": "P-3m1", "property": "band gap", "method": {"name": "HSE06, without phonons or spin–orbit coupling, but for the values that name the coupling", "program": "dft", "known_error": "In our three tests on gaps that end in an empty f level, HSE06 without spin–orbit coupling lay 0 to 1.1 eV above the measured optical gap."}, "notes": ["The change that spin–orbit coupling makes to the gap is from HSE06 made self-consistent with it.", "The remaining notes are on the crystal's structure and ground state.", "Few compounds of Pa have been made, so a missing competing phase is likelier than usual."], "structure": {"cell": {"a": 5.901, "c": 8.371}, "sites": [["Rb", "1a", 0, 0, 0], ["Rb", "2d", "1/3", "2/3", 0.2473], ["Pa", "1b", 0, 0, 0.5], ["Ge", "2d", "1/3", "2/3", 0.7322], ["O", "2d", "1/3", "2/3", 0.9337], ["O", "6i", 0.1723, 0.8277, 0.6508]], "relaxed_in": "r²SCAN", "starting_structure": "a calculated one from the Alexandria database"}, "values": {"band_gap_eV": 4.51, "gap_type": "indirect, but nearly direct", "valence_top_at": "Γ", "conduction_bottom_at": "A", "least_direct_gap_eV": 4.53, "least_direct_gap_at": "Γ", "band_gap_with_spin_orbit_eV": 4.4, "least_direct_gap_with_spin_orbit_eV": 4.41}, "ground_state": {"method": "r²SCAN", "program": "dft", "energy_above_hull_meV_per_atom": 24, "band_gap_eV": 2.94, "band_gap_with_spin_orbit_eV": 2.83, "magnetic_order": "none"}, "run_times": {"this_property": ["HSE06 single point with band energies (14 atoms, 36 k-points, bands at 4 k-points): 72 s on 16 vCPUs (Intel Xeon).", "HSE06 single point (14 atoms, 18 k-points): 27 s on 16 vCPUs (Intel Xeon).", "HSE06+SOC single point (14 atoms, 18 k-points): 3.1 min on 16 vCPUs (Intel Xeon).", "Together these used 75 vCPU-minutes."]}}